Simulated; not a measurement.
{"formula": "YMg4Zn2", "space_group": "Cmmm", "property": "electric field gradients and quadrupole couplings", "method": {"name": "r²SCAN", "program": "dft", "known_error": "In our tests on 74 crystals, 83 quadrupole couplings of various elements lay typically 10% from the measured ones, and within 25% four times in five, though small ones can be far off."}, "notes": ["The gradients are for atoms at rest. Vzz is the tensor's principal value of largest size. A coupling is the size of eQVzz/h, for the isotope's tabulated quadrupole moment Q (Stone, IAEA, INDC(NDS)-0833, 2021). A site's number counts its element's sites in the structure's order."], "caution": "Some of these results are doubtful; see the notes after them.", "structure": {"cell": {"a": 4.647, "b": 17.327, "c": 3.682}, "sites": [["Y", "2a", 0, 0, 0], ["Mg", "4i", 0, 0.3132, 0], ["Mg", "4j", 0, 0.1646, 0.5], ["Zn", "4j", 0, 0.4303, 0.5]], "relaxed_in": "r²SCAN", "starting_structure": "a calculated one from the Alexandria database"}, "values": {"sites": {"Y": {"Vzz_1e21_V_per_m2": -4.72, "asymmetry": 0.88}, "Mg1": {"Vzz_1e21_V_per_m2": -0.55, "asymmetry": 0.2, "isotope": "25Mg", "quadrupole_coupling_size_MHz": 2.66, "highest_NQR_line_MHz": 0.791}, "Mg2": {"Vzz_1e21_V_per_m2": 0.65, "asymmetry": 0.61, "isotope": "25Mg", "quadrupole_coupling_size_MHz": 3.11, "highest_NQR_line_MHz": 0.877}, "Zn": {"Vzz_1e21_V_per_m2": 4.85, "asymmetry": 0.18, "Vzz_axis": "along c", "isotope": "67Zn", "quadrupole_coupling_size_MHz": 14.3, "highest_NQR_line_MHz": 4.27}}}, "ground_state": {"method": "r²SCAN", "program": "dft", "energy_above_hull_meV_per_atom": 30, "magnetic_order": "none"}, "notes_on_the_results": {"notes": ["At Y, Mg1 and Mg2, a coarser mesh of k-points may change the gradient by up to a quarter, or by 0.04 × 10²¹ V/m² where it is small.", "Where the asymmetry is near 1, Vzz's sign and axis say little.", "The remaining notes are on the crystal's structure and ground state.", "The crystal's relaxation moved far from the starting structure."]}, "run_times": {"this_property": ["r²SCAN single point with electric field gradients, 2 runs (7 atoms): 6 s (1,404 k-points) and 14 s (2,592 k-points) on 16 vCPUs (AMD EPYC)."]}}